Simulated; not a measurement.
{"formula": "CrZrF6", "space_group": "I4/mmm", "property": "electric field gradients and quadrupole couplings", "method": {"name": "r²SCAN+U (U = 1 eV on Cr)", "program": "dft", "known_error": "In our tests on 74 crystals, none a known magnet or with a U, 83 quadrupole couplings lay typically 10% from the measured ones, but small ones can be far off, and in four salts with nearly degenerate d orbitals Fe's Mössbauer splittings were mostly 1.6 to 3 times too large."}, "notes": ["The gradients are for atoms at rest. Vzz is the tensor's principal value of largest size. A coupling is the size of eQVzz/h, for the isotope's tabulated quadrupole moment Q (Stone, IAEA, INDC(NDS)-0833, 2021). A site's number counts its element's sites in the structure's order.", "The gradients are those of the magnetic state, whose order, uneven filling of the orbitals or slight distortion can give a site a gradient or an asymmetry that the structure's symmetry forbids. Where it makes a site's atoms differ, the largest is given. An NQR line leaves out the hyperfine field of that order, which would split it.", "The remaining notes are on the crystal's structure and ground state.", "In our tests on five chlorides and bromides, the gap in r²SCAN with a U was up to 1.5 eV too narrow. We have tested no fluoride, whose gap may be several eV too narrow.", "r²SCAN+U can choose the wrong magnetic order, or give one to a crystal that really has none."], "caution": "The crystal's structure or ground state is in some doubt; see the notes after the results.", "structure": {"cell": {"a": 5.701, "c": 8.592}, "sites": [["Cr", "2a", 0, 0, 0], ["Zr", "2b", 0, 0, 0.5], ["F", "4e", 0, 0, 0.2689], ["F", "8h", 0.2484, 0.2484, 0]], "relaxed_in": "r²SCAN+U (U = 1 eV on Cr)", "starting_structure": "a calculated one from the Materials Project"}, "values": {"sites": {"Cr": {"Vzz_1e21_V_per_m2": -8.83, "asymmetry": 0.0, "Vzz_axis": "along c", "isotope": "53Cr", "quadrupole_coupling_size_MHz": 32.0, "highest_NQR_line_MHz": 16.0}, "Zr": {"Vzz_1e21_V_per_m2": -7.25, "asymmetry": 0.0, "isotope": "91Zr", "quadrupole_coupling_size_MHz": 30.9, "highest_NQR_line_MHz": 9.26}, "F1": {"Vzz_1e21_V_per_m2": 4.08, "asymmetry": 0.0}, "F2": {"Vzz_1e21_V_per_m2": 7.82, "asymmetry": 0.08}}}, "ground_state": {"method": "r²SCAN+U", "program": "dft", "energy_above_hull_meV_per_atom": 37, "magnetic_order": "antiferromagnetic"}, "notes_on_the_results": {"notes": ["By Löwdin's projections, Cr's d orbitals hold 4.33 electrons, and dxy + dx²−y² − (dxz + dyz)/2 − dz² is −0.76, with z along the axis of Vzz. These counts move charge from anions to cations, so they compare only between sites with like neighbours, and to about 0.03 electron. A positive imbalance makes Vzz more positive, but uneven p orbitals, which aren't counted, often outweigh it.", "The remaining notes are on the crystal's structure and ground state.", "The lowest calculated mixture of competing phases rests on the fitted energy of Cr, with which that metal's compounds are usually off by 0.1 eV for each of its atoms, and seldom by over 0.3. Alloys and other metal-rich compounds of Cr are left out in r²SCAN+U, and one of them might lower the mixture.", "The electrons with a U may settle in several states, and this is the lowest that a search found in this cell."]}, "run_times": {"this_property": ["r²SCAN+U single point with electric field gradients (16 atoms, 216 k-points, spin-polarised): 21 s on 16 vCPUs (AMD EPYC).", "r²SCAN+U single point (16 atoms, 216 k-points, spin-polarised): 25 s on 16 vCPUs (AMD EPYC).", "Together these used 12 vCPU-minutes."]}}